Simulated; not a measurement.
{"formula": "TiCoGe", "space_group": "Pnma", "property": "magnetic ground state among collinear orders", "method": {"name": "r²SCAN", "program": "dft", "known_error": "On metals of V to Ni other than oxides and halides in our tests, it told rightly whether a magnet has a net moment or is an antiferromagnet in 82 of 96, made strong magnets' net moments 14% too large on average, and gave moments to 13 of 22 that have no magnetic order."}, "notes": ["The moments are spins alone, and a site's is that within a sphere whose radius is about 0.4 of its atom's shortest bond.", "Moments that are too large can reverse the polarisation's sign, as they do in iron.", "r²SCAN puts the magnetic metals Cr, Fe and Co too low in energy beside many of their compounds, so one that has been made can seem unstable, most of all where that element is among its competing phases.", "In our tests r²SCAN made most magnetic metals' net moments too large, a few by over half. A weak moment can be several times too large, and even a large one may not be real."], "caution": "Some of these results are doubtful; see the notes after them.", "structure": {"cell": {"a": 6.169, "b": 3.841, "c": 6.94}, "sites": [["Ti", "4c", 0.0109, 0.25, 0.2048], ["Co", "4c", 0.1453, 0.25, 0.5637], ["Ge", "4c", 0.2632, 0.25, 0.8902]], "relaxed_in": "r²SCAN", "starting_structure": "a calculated one from the Alexandria database"}, "values": {"magnetic_order": "ferromagnetic", "kind_of_order_is_decided_in_this_method": true, "net_moment_μB_per_formula_unit": 0.85, "magnetisation_T": 0.24, "site_moments_μB": {"Co": 0.91}, "spin_polarisation_at_fermi_level_percent": -7, "list_of_orders": [{"order": "parallel spins", "energy_meV_per_magnetic_atom": 0}, {"order": "spins opposed in none of the Co–Co pairs at 2.77 Å, all at 4.02 Å and all at 5.34 Å", "energy_meV_per_magnetic_atom": 13.6}, {"order": "spins opposed in half of the Co–Co pairs at 2.77 Å, none at 4.02 Å and none at 5.34 Å", "energy_meV_per_magnetic_atom": 17.9}, {"order": "spins opposed in half of the Co–Co pairs at 2.77 Å, none at 4.02 Å and all at 5.34 Å", "energy_meV_per_magnetic_atom": 24}, {"order": "spins opposed in all of the Co–Co pairs at 2.77 Å, half at 4.02 Å and half at 5.34 Å (0.7 μB on Co)", "energy_meV_per_magnetic_atom": 42}]}, "ground_state": {"method": "r²SCAN", "program": "dft", "energy_above_hull_meV_per_atom": 8}, "notes_on_the_results": {"notes": ["By their coarse meshes of k-points, the list's energies can be several meV off.", "The polarisation is averaged over about 0.1 eV, and is negative since it favours the minority spin.", "The crystal lies 8 meV per atom above another structure of this formula, one built by analogy with a form of TiMnGe, in space group Ima2.", "Another structure of this formula, one from the Materials Project in space group P-62m, lies 6 meV per atom below the crystal.", "This is the lowest state found from 13 collinear starts. The list's distances and energies, per Co, are from rougher runs with fewer k-points, on the structure relaxed from parallel spins. With the two compared states relaxed and with the full k-points, the best other state lies 6.0 meV per Co higher. The list leaves out further states, from +28 up."]}}